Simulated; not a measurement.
{"formula": "CuSc2(P2O7)2", "space_group": "P2_1/c", "property": "magnetic ground state among collinear orders", "method": {"name": "r²SCAN+U (U = 3 eV on Cu)", "program": "dft", "known_error": "It can choose the wrong order, or give one to a crystal that really has none, and on three antiferromagnets of divalent Cu in our tests, r²SCAN with a U made the strongest coupling 1.3 to 1.9 times the measured one. Its competing phases and elements may have used any of our builds. Put on one zero, their energies agreed within 0.13 meV per atom in nine of ten, but about one magnetic run in fifty ended in another state."}, "notes": ["The moments are spins alone, and a site's is that within a sphere whose radius is about 0.4 of its atom's shortest bond.", "A label such as O2 counts that element's sites, in the structure's order.", "In our tests on ten oxides and oxychlorides of divalent Cu, the gap in r²SCAN with a U missed measured ones by 0.4 eV on average, and was from 1.0 too narrow to 0.4 too wide."], "caution": "Some of these results are doubtful; see the notes after them.", "structure": {"cell": {"a": 6.744, "b": 5.381, "c": 17.134, "beta": 110.89}, "sites": [["Cu", "2a", 0, 0, 0], ["Sc", "4e", 0.2164, 0.2541, 0.8803], ["P", "4e", 0.1165, 0.246, 0.1664], ["P", "4e", 0.4439, 0.2375, 0.5942], ["O", "4e", 0.0065, 0.5334, 0.8798], ["O", "4e", 0.0327, 0.0031, 0.1164], ["O", "4e", 0.1296, 0.2164, 0.255], ["O", "4e", 0.2513, 0.2037, 0.0137], ["O", "4e", 0.3551, 0.2319, 0.6693], ["O", "4e", 0.3923, 0.5606, 0.3859], ["O", "4e", 0.4725, 0.019, 0.4109]], "relaxed_in": "r²SCAN+U (U = 3 eV on Cu)", "starting_structure": "a guess, made by putting other elements into another crystal's structure, and relaxing or resizing it with learned potentials"}, "values": {"magnetic_order": "ferromagnetic", "kind_of_order_is_decided_in_this_method": false, "net_moment_μB_per_formula_unit": 1.0, "magnetisation_T": 0.04, "site_moments_μB": {"Cu": 0.73, "O2": 0.05, "O4": 0.05}, "list_of_orders": [{"order": "spins opposed in none of the Cu–Cu pairs at 5.38 Å, all at 6.74 Å and none at 8.98 Å", "energy_meV_per_magnetic_atom": -0.1}, {"order": "spins opposed in none of the Cu–Cu pairs at 5.38 Å, all at 6.74 Å and half at 8.98 Å", "energy_meV_per_magnetic_atom": -0.1}, {"order": "spins opposed in all of the Cu–Cu pairs at 5.38 Å, none at 6.74 Å and half at 8.98 Å", "energy_meV_per_magnetic_atom": -0.1}, {"order": "spins opposed in none of the Cu–Cu pairs at 5.38 Å, all at 6.74 Å and all at 8.98 Å", "energy_meV_per_magnetic_atom": -0.1}, {"order": "parallel spins", "energy_meV_per_magnetic_atom": 0}]}, "ground_state": {"method": "r²SCAN+U", "program": "dft", "energy_above_hull_meV_per_atom": 0}, "notes_on_the_results": {"notes": ["By their coarse meshes of k-points, the list's energies can be several meV off.", "The lowest orders that were compared lie within 1 meV per magnetic atom of each other, so in this method the crystal would order only below about 10 K, if at all, unless other pairs of spins couple more strongly.", "The magnetic order is undecided, since the lowest states are too close to rank with confidence. One of them has opposed spins and no net moment, and the values are for another.", "This is the lowest state found from nine collinear starts. The list's distances and energies, per Cu, are from rougher runs with fewer k-points, on the structure relaxed from parallel spins. The differences below zero are too small for those runs to tell, and the lowest had no final run. The gap depends on the order: in r²SCAN+U and on the same k-points, another state, with opposed spins and no net moment, has a gap that is 0.05 eV wider. The list leaves out further states, from 0.0 up.", "The electrons with a U may settle in several states, and this is the lowest that a search found in this cell."]}}